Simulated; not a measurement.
{"formula": "MoO2(TeO3)", "space_group": "P2_1/c", "property": "band gap", "method": {"name": "HSE06, without phonons or spin–orbit coupling, but for the values that name the coupling", "program": "dft", "known_error": "In our tests on 25 oxides of early transition metals to which it gave 2 to 4 eV, HSE06 missed the measured gap, mostly an edge of absorption, by 0.4 eV on average, and was usually too wide."}, "notes": ["The change that spin–orbit coupling makes to the gap is from HSE06 made self-consistent with it.", "Coordinates of k are in the reciprocal axes of the conventional cell."], "structure": {"cell": {"a": 4.706, "b": 13.691, "c": 5.848, "beta": 92.78}, "sites": [["Mo", "4e", 0.0199, 0.1091, 0.1648], ["Te", "4e", 0.4867, 0.0978, 0.6967], ["O", "4e", 0.1421, 0.6327, 0.0816], ["O", "4e", 0.2062, 0.0362, 0.8786], ["O", "4e", 0.2406, 0.2062, 0.1406], ["O", "4e", 0.2683, 0.645, 0.5559], ["O", "4e", 0.3115, 0.0225, 0.3343]], "relaxed_in": "r²SCAN+rVV10", "starting_structure": "a calculated one from the Open Quantum Materials Database"}, "values": {"band_gap_eV": 3.91, "gap_type": "indirect", "valence_top_at": "Γ", "conduction_bottom_at": "zone-boundary point k = (0, 0, 0.5)", "least_direct_gap_eV": 3.96, "least_direct_gap_at": "Γ", "band_gap_with_spin_orbit_eV": 3.89, "least_direct_gap_with_spin_orbit_eV": 3.94}, "ground_state": {"method": "r²SCAN+rVV10", "program": "dft", "energy_above_hull_meV_per_atom": 16, "band_gap_eV": 3.01, "band_gap_with_spin_orbit_eV": 2.99, "magnetic_order": "none"}, "run_times": {"this_property": ["HSE06 single point with band energies, 2 runs (28 atoms): 19 s (12 k-points, bands at 3 k-points) and 37 s (16 k-points, bands at 9 k-points) on 16 vCPUs (AMD EPYC).", "HSE06+SOC single point with band energies (28 atoms, 12 k-points, bands at 3 k-points): 74 s on 32 vCPUs (AMD EPYC).", "Together these used 54 vCPU-minutes."]}}